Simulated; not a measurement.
{"formula": "SrNiRhP2", "space_group": "I-4m2", "property": "optical response and colour of a metal", "method": {"name": "r²SCAN", "program": "dft", "known_error": "In our tests on 21 metals, its reflectance near 633 nm missed the measured one by 4 percentage points in the median, but by 19 to 28 in copper, TiN and AuAl₂, and in an earlier test by 38 in VN."}, "notes": ["The spectrum is that of independent particles, without local fields or spin–orbit coupling. The free electrons' damping isn't calculated, but taken as 0.1 eV. The transitions between bands are smeared by 0.1 eV, and their lifetimes, which would smooth peaks and dips, are left out.", "A reflectance is a flat surface's at normal incidence, and the colour is that of its mirror reflection in daylight. They and ε are means over polarisations. The film is free-standing and has that mean ε, and the sunlight is AM1.5G. The sphere is far smaller than the wavelength, and a value for a range is a mean over photon energy.", "The lowest plasmon is taken as the first energy at which ε₁ rises through zero with an ε₂ under 2, or under 5 if that zero is sharp. The strongest peak of energy loss can lie far higher. Over 8 eV ε₁ often grazes zero, so the plasmon can be many eV wide, and another zero could have counted. Its energy hasn't been tested against measurement."], "structure": {"cell": {"a": 3.926, "c": 11.552}, "sites": [["Sr", "2a", 0, 0, 0], ["Ni", "2c", 0, 0.5, 0.25], ["Rh", "2d", 0, 0.5, 0.75], ["P", "4e", 0, 0, 0.353]], "relaxed_in": "r²SCAN", "starting_structure": "a calculated one from the Alexandria database"}, "values": {"unscreened_plasma_energy_of_free_electrons_eV": 4.58, "least_unscreened_plasma_energy_over_polarisations_eV": 3.28, "polarisation_of_plasmon_and_onset": "across c", "lowest_plasmon_eV": 16.3, "interband_onset_eV": null, "reflectance_percent": {"450 nm": 34, "550 nm": 36, "633 nm": 46, "650 nm": 50}, "permittivity_at_633_nm": {"ε1": -2.1, "ε2": 6.5}, "interband_ε2": {"0.5 eV": 50, "0.75 eV": 31, "1 eV": 23, "1.25 eV": 15, "1.5 eV": 9.5, "2 eV": 6.2, "3 eV": 7.7, "5 eV": 6.1}, "plasmonic_quality_−ε1/ε2_at_633_nm": 0.33, "colour_CIELAB": {"L*": 67, "a*": 8, "b*": 5, "C*": 9}, "sunlight_absorbed_by_an_opaque_piece_percent": 45, "daylight_through_a_10_nm_film_percent": 50, "width_of_hyperbolic_range_eV": 0.0, "absorption_of_a_small_sphere_in_water_um2_per_um3": {"400 to 700 nm": 26, "700 to 1350 nm": 9.2}, "mean_interband_ε2_from_800_to_2500_nm": 23}, "ground_state": {"method": "r²SCAN", "program": "dft", "energy_above_hull_meV_per_atom": 68, "magnetic_order": "none"}, "notes_on_the_results": {"notes": ["The free electrons' plasma energy is 4.58 eV (5.1 across c and 3.3 along c). The plasmon is given for light polarised across c, where the crystal conducts best. That polarisation's ε₁ first rises through zero at 2.00 eV, but with an ε₂ of 7.5 that is too damped to count as a plasmon. The lowest zero that is sharp, or has little loss, is the plasmon at 16.30 eV.", "Up to 8 eV, the mean ε₂ of the transitions between bands has local peaks of 8.7 at 2.8 eV and 6.5 at 5.4 eV. For light polarised across c, the ε₂ of the transitions between bands is already over 1 at 0.3 eV, the lowest energy that is looked at, so no onset is given. A clear window, in which it stays under 1 just above the plasmon, is looked for only where the plasmon lies under 5 eV.", "At 633 nm, by axis, ε is −0.90 + 7.3i across c and −4.6 + 4.9i along c. Depending on the polarisation, it reflects 40% across c and 58% along c, a contrast of 18 points.", "Between 0.5 and 5 eV, a small sphere of it in water absorbs with its most prominent peak at 2.06 eV, where its cross-section for each volume is 32 μm² per μm³ and ε is −3.2 + 4.2i for the polarisation that absorbs most. By 5 eV that cross-section has risen further, to 53. The sphere's plasmon needs ε₁ near −3.5 and a small ε₂.", "From 6.24 eV to 7.03 eV, ε₁ is negative for one polarisation and positive for another, and that is the widest of several such stretches. But to count as hyperbolic it has to be larger in size than ε₂ in both, and no such range is 0.05 eV wide. Within that stretch it comes nearest at 6.36 eV, where ε is 0.32 + 4.5i across c and −0.30 + 6.8i along c."]}, "run_times": {"this_property": ["r²SCAN single point with independent-particle optics (5 atoms, 800 k-points, 400-point k-mesh for the optics, 72 bands, k·p interpolation between the k-points): 47 s on 4 vCPUs (AMD EPYC)."]}}